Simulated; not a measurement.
{"formula": "Ca2CrTaO6", "space_group": "P2_1/c", "property": "altermagnetism and spin splitting", "method": {"name": "r²SCAN+U (U = 1 eV on Cr)", "program": "dft", "known_error": "Its classing of a given order agreed with a second analysis for all 137 antiferromagnets in our tests, and r²SCAN overstated the largest splitting by 40% in the one metal that we set against photoemission (Yang et al., arXiv:2405.12575)."}, "notes": ["These values belong to the calculated collinear order, which may well not be the real one, and another order would have others.", "A mean splitting is over a k-mesh with points where symmetry allows no splitting, which in our tests made it typically 5% too low, and can hide most of a small one.", "The remaining notes are on the crystal's structure and ground state.", "In our tests on oxides, the gap in r²SCAN with a U missed measured ones by 0.5 eV on average, and was about as often too wide as too narrow.", "r²SCAN+U can choose the wrong magnetic order, or give one to a crystal that really has none."], "caution": "The crystal's structure or ground state is in some doubt; see the notes after the results.", "values": {"is_altermagnet": true, "largest_spin_moment_within_a_sphere_μB": 2.4, "wave_type": "d", "mean_splitting_in_the_top_1_eV_of_filled_states_eV": 0.012, "mean_splitting_in_the_bottom_1_eV_of_empty_states_eV": 0.02, "largest_splitting_in_those_filled_states_eV": 0.055, "is_clearly_below_other_sorts_of_order": false, "best_other_order_less_best_altermagnet_meV_per_magnetic_atom": 0.2}, "structure": {"cell": {"a": 5.406, "b": 5.517, "c": 9.393, "beta": 124.93}, "sites": [["Ca", "4e", 0.2383, 0.0454, 0.7486], ["Cr", "2a", 0, 0, 0], ["Ta", "2d", 0.5, 0, 0.5], ["O", "4e", 0.1639, 0.2067, 0.4574], ["O", "4e", 0.2495, 0.7088, 0.455], ["O", "4e", 0.3343, 0.0235, 0.2503]], "relaxed_in": "r²SCAN+U (U = 1 eV on Cr)", "starting_structure": "a calculated one from the Materials Project"}, "ground_state": {"method": "r²SCAN+U", "program": "dft", "energy_above_hull_meV_per_atom": 0, "magnetic_order": "antiferromagnetic"}, "notes_on_the_results": {"notes": ["In the calculated order, spins are parallel out to 5.41 Å, and opposed in all of the Cr–Cr pairs at 5.45 Å and in none at 5.52 Å. The real crystal's pattern can be another.", "It is an altermagnet, of d-wave type. No translation or inversion takes one spin's atoms to the other's, but a twofold screw rotation does. So the two spins' bands are split, with a sign that changes across two surfaces through Γ. Of the orders that were searched, the best that isn't an altermagnet lies 0.7 meV per Cr higher. That compares the best order of each sort on the structure and k-points of the search's rougher runs, and so leaves out what each gains by relaxing. The two oppose about the same shares of the near pairs of spins, so a list of orders by those shares may show them as one. An order that alternates from cell to cell is no altermagnet. For each of the 7 distinct ways to double the cell, the one that is most like this order was also run, with no atom moved from this order's own relaxed structure. The lowest of those, which alternates across the (110) planes, lies within 0.5 meV per Cr of it, which is too close to rank. The energy that is given for the best other order counts the lowest of the doubled cells too.", "The splittings leave out spin–orbit coupling, and are between each band and the same band of the other spin at its k-point. The largest splitting found in the top 1 eV of the filled states is 0.055 eV, between −0.50 and −0.45 eV from the valence top, at a point near k = (0.3, 0.08, −0.67). Bands are paired in order of energy, which understates a splitting where they cross. Here k is in the reciprocal axes of the conventional cell.", "The remaining notes are on the crystal's structure and ground state.", "Learned potentials relaxed some other structures of this formula and put them higher, and DFT didn't calculate them, so one may still be lower."]}, "run_times": {"this_property": ["r²SCAN+U single point, 8 runs (spin-polarised): from 20 s (20 atoms, 96 k-points) to 47 s (40 atoms, 48 k-points) on 16 vCPUs (AMD EPYC), summing to 4.3 min."]}}